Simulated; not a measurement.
{"formula": "CrFe2Pt", "space_group": "P4/mmm", "property": "optical response and colour of a metal", "method": {"name": "r²SCAN", "program": "dft", "known_error": "In our tests on 21 metals, its reflectance near 633 nm missed the measured one by 4 percentage points in the median, but by 19 to 28 in copper, TiN and AuAl₂, and in an earlier test by 38 in VN."}, "notes": ["The spectrum is that of independent particles, without local fields or spin–orbit coupling. The free electrons' damping isn't calculated, but taken as 0.1 eV. The transitions between bands are smeared by 0.1 eV, and their lifetimes, which would smooth peaks and dips, are left out.", "A reflectance is a flat surface's at normal incidence, and the colour is that of its mirror reflection in daylight. They and ε are means over polarisations. The film is free-standing and has that mean ε, and the sunlight is AM1.5G. The sphere is far smaller than the wavelength, and a value for a range is a mean over photon energy.", "These are the figures of the magnetic order that is given, and can change much with that order. The plasma energy and colour can be far off if the moments are false.", "The lowest plasmon is taken as the first energy at which ε₁ rises through zero with an ε₂ under 2, or under 5 if that zero is sharp. The strongest peak of energy loss can lie far higher. Over 8 eV ε₁ often grazes zero, so the plasmon can be many eV wide, and another zero could have counted. Its energy hasn't been tested against measurement.", "The remaining notes are on the crystal's structure and ground state.", "r²SCAN puts the magnetic metals Cr, Fe and Co too low in energy beside many of their compounds, so one that has been made can seem unstable, most of all where that element is among its competing phases.", "r²SCAN can give a metal moments that are too large, or that the real one lacks, and can choose the wrong order."], "structure": {"cell": {"a": 3.711, "c": 3.824}, "sites": [["Cr", "1a", 0, 0, 0], ["Fe", "2e", 0, 0.5, 0.5], ["Pt", "1c", 0.5, 0.5, 0]], "relaxed_in": "r²SCAN", "starting_structure": "a calculated one from the Alexandria database"}, "values": {"unscreened_plasma_energy_of_free_electrons_eV": 4.3, "least_unscreened_plasma_energy_over_polarisations_eV": 4.14, "polarisation_of_plasmon_and_onset": "none, as they are those of the mean ε", "lowest_plasmon_eV": 11.01, "interband_onset_eV": null, "reflectance_percent": {"450 nm": 65, "550 nm": 67, "633 nm": 65, "650 nm": 65}, "permittivity_at_633_nm": {"ε1": 4.3, "ε2": 49}, "interband_ε2": {"0.5 eV": 7.1, "0.75 eV": 9.8, "1 eV": 21, "1.25 eV": 32, "1.5 eV": 41, "2 eV": 48, "3 eV": 20, "5 eV": 6.7}, "colour_CIELAB": {"L*": 85, "a*": -1, "b*": 1, "C*": 1}, "sunlight_absorbed_by_an_opaque_piece_percent": 39, "daylight_through_a_10_nm_film_percent": 10, "width_of_hyperbolic_range_eV": 0.0, "absorption_of_a_small_sphere_in_water_um2_per_um3": {"400 to 700 nm": 8.8, "700 to 1350 nm": 2.2}, "mean_interband_ε2_from_800_to_2500_nm": 23}, "ground_state": {"method": "r²SCAN", "program": "dft", "energy_above_hull_meV_per_atom": 28, "magnetic_order": "ferrimagnetic"}, "notes_on_the_results": {"notes": ["The free electrons' plasma energy is 4.30 eV (4.4 across c and 4.1 along c). The mean ε₁ first rises through zero at 0.65 eV, but with an ε₂ of 15 that is too damped to count as a plasmon. The lowest zero that is sharp, or has little loss, is the plasmon at 11.01 eV.", "Up to 8 eV, the mean ε₂ of the transitions between bands has a local peak of 49 at 1.8 eV. It is already over 1 at 0.3 eV, the lowest energy that is looked at, so no onset is given. A clear window, in which it stays under 1 just above the plasmon, is looked for only where the plasmon lies under 5 eV.", "At 633 nm, depending on the polarisation, it reflects 68% across c and 61% along c, a contrast of 6 points by the unrounded values.", "Between 0.5 and 5 eV, a small sphere of it in water absorbs with its most prominent peak at 0.64 eV, where its cross-section for each volume is 4.6 μm² per μm³ and ε is −0.91 + 13i for the polarisation that absorbs most. By 5 eV that cross-section has risen further, to 79. The sphere's plasmon needs ε₁ near −3.5 and a small ε₂.", "From 2.35 eV to 2.57 eV, ε₁ is negative for one polarisation and positive for another, and that is the widest of several such stretches. But to count as hyperbolic it has to be larger in size than ε₂ in both, and no such range is 0.05 eV wide. Within that stretch it comes nearest at 2.48 eV, where ε is −14 + 29i across c and 1.8 + 28i along c."]}, "run_times": {"this_property": ["r²SCAN single point with independent-particle optics (4 atoms, 3,888 k-points, 38 empty bands, k·p interpolation between the k-points, spin-polarised): 48 min on 4 vCPUs (AMD EPYC)."]}}